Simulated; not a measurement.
{"material": "amorphous Si₁O₁.₇₁N₀.₁₉ on monolayer WS₂", "family": "amorphous insulators on monolayer channels", "design": {"channel": "WS2", "host": "Si", "guest": null, "share": 0.2, "nitrogen": 0.1}, "what": "one periodic stack of amorphous Si₁O₁.₇₁N₀.₁₉ and monolayer WS₂, with two interfaces", "formula": "W12H8N8O80S24Si44", "method": "A stack is periodic, with one perfect trigonal prismatic sheet of 12 formula units between the two faces of a film of the insulator. The film was melted and quenched alone by the learned potential PET-MAD, with every mass set to 25 u, and four hydrogens on each face, which extra anions balance (two H₂O in an oxide). Restraints kept it within 21 Å, the anions apart, and each hydrogen on an anion near its face. That potential, with D3's dispersion, laid the sheet on the film and set the stack's height. Then r²SCAN+rVV10 relaxed its atoms for up to about eight steps at Γ, and r²SCAN at one other k-point lined up the sheet and the film's middle by the potentials at their atoms. The insulator's edges are medians over 6 cells of the glass alone, which PET-MAD quenched and r²SCAN relaxed. They are from PBE0 with 1/ε∞ of exact exchange, in one snapshot of PET-MAD's zero-point and 300 K vibrations. The sheet is cut from the 2H crystal, as r²SCAN+rVV10 relaxes that. Its edges are the free sheet's in HSE06, each moved as spin–orbit coupling moves r²SCAN's. The code is our DFT code, but for the crystal, the spin–orbit shifts and the glass's ε∞, which are VASP's.", "check_against_measurements": {"summary": "This method failed its check, against 20 barriers for holes by photoemission on MoS₂ and WS₂ of one or more layers. A change of insulator was 1.31 eV off (root mean square), where 0.5 was allowed and predicting no change gives 1.28. The values were 1.0 eV off, and the worst, one each of TiO₂ and ZnO, 2.5 eV. Three changes of channel on silica were 0.95 eV off, against 0.57. Six conduction edges by internal photoemission were from 0.4 eV too low to 1.4 eV too high. These figures are from before hydrogen was tethered to the anions in the melt. The channel's gap, which the barrier for electrons subtracts, is unchecked, as are the density, the permittivity and the bonds.", "properties": {}}, "caveats": ["The barriers rest on the dipoles of the film's faces, which the potential and the assumed amount of hydrogen set, and the standard errors leave that out. The potential feels no long-range field, and nothing keeps a film unpolarised. So a stack's barriers are for the film's middle, between faces whose own can differ by 2 eV. An insulator that is grown on a sheet may meet it quite differently, and its screening of the sheet's gap isn't included.", "A stack has a gap if r²SCAN gives it over 0.3 eV at its one k-point. The others are averaged in, and the mean is unsound if they are the majority.", "By our own rule, a cell is partly crystallised if its cations' strongest Bragg peak is over half a perfect crystal's. Glassy ones have 0.15 to 0.4 of it, and some lie between.", "The hybrid's gaps of these glasses can miss those of real films by about 2 eV either way. Silica's is 9.9 eV against a measured 8.9 (Afanas'ev and Stesmans, 2000).", "The quick quench leaves defects in some films, such as molecules of water, or silicon with under four anions."], "against_photoemission": "This very pair wasn't compared. In the check's SiO₂ on monolayer WS₂, the barrier for holes is 0.97 eV above one group's measured value. In the check's SiO₂ on multilayer WS₂, the insulator's conduction edge over the channel's valence edge is 0.59 eV above one group's measured value, and the barrier for holes is 0.85 eV above one group's measured value. Nitrogen moves the valence edge, and this design may miss by another amount.", "this_stack": {"electron_barrier_ev": 2.797, "hole_barrier_ev": 3.66, "r2scan_gap_at_one_k_point_ev": 2.209}, "mean_of_all_stacks": {"electron_barrier_ev": 2.929, "hole_barrier_ev": 3.527, "percent_with_a_gap": 87.5}, "partly_crystallised": false, "strongest_bragg_peak_of_the_cations": 0.256, "closest_pair_across_without_hydrogen": {"atoms": "S–O", "angstrom": 3.13}, "hydrogens_on_no_anion": 0, "oxygens_with_two_or_more_hydrogens": 0, "silicons_with_under_four_anions": 2, "quench_ps": 13.8, "structure_from_learned_potential": {"lattice_angstrom": [[10.97, 0.0, 0.0], [-5.485, 9.5, 0.0], [0.0, 0.0, 28.713]], "sites_fractional": [["W", 0.1782, 0.6684, 0.0559], ["S", 0.8442, 0.3363, 0.0012], ["S", 0.8455, 0.3364, 0.1098], ["W", 0.3448, 0.0025, 0.0561], ["S", 0.0124, 0.6695, 0.0014], ["S", 0.0119, 0.6692, 0.1101], ["W", 0.1777, 0.1687, 0.055], ["S", 0.8454, 0.8359, 0.0013], ["S", 0.8457, 0.8371, 0.1103], ["W", 0.3449, 0.5029, 0.0553], ["S", 0.0111, 0.1688, 0.0007], ["S", 0.0114, 0.1694, 0.1095], ["W", 0.5129, 0.8359, 0.0563], ["S", 0.1783, 0.5031, 0.001], ["S", 0.1781, 0.5019, 0.1099], ["W", 0.5128, 0.3363, 0.0552], ["S", 0.1791, 0.0017, 0.0012], ["S", 0.1784, 0.0037, 0.11], ["W", 0.6787, 0.6701, 0.0561], ["S", 0.3458, 0.336, 0.0007], ["S", 0.3465, 0.3363, 0.1087], ["W", 0.8451, 0.0027, 0.0555], ["S", 0.5126, 0.6702, 0.0015], ["S", 0.5109, 0.6683, 0.1104], ["W", 0.6784, 0.1691, 0.0557], ["S", 0.3464, 0.8358, 0.0025], ["S", 0.3447, 0.8357, 0.1103], ["W", 0.8453, 0.5033, 0.0557], ["S", 0.5109, 0.1679, 0.0016], ["S", 0.5121, 0.1701, 0.11], ["W", 0.0119, 0.8362, 0.0557], ["S", 0.6796, 0.5049, 0.0018], ["S", 0.6783, 0.5023, 0.1101], ["W", 0.0119, 0.3357, 0.0553], ["S", 0.6778, 0.0026, 0.0014], ["S", 0.6795, 0.004, 0.1103], ["N", 0.3816, 0.8053, 0.8189], ["Si", 0.5018, 0.9677, 0.8039], ["O", 0.1041, 0.2742, 0.8843], ["O", 0.2914, 0.27, 0.5221], ["Si", 0.2555, 0.6229, 0.292], ["O", 0.8339, 0.186, 0.5558], ["Si", 0.5433, 0.9848, 0.698], ["Si", 0.5215, 0.8984, 0.2762], ["O", 0.4209, 0.4057, 0.2655], ["O", 0.181, 0.1094, 0.8405], ["O", 0.7558, 0.9208, 0.542], ["O", 0.0031, 0.7719, 0.4499], ["O", 0.6887, 0.3507, 0.8239], ["N", 0.3456, 0.8038, 0.2845], ["Si", 0.974, 0.9379, 0.304], ["Si", 0.0713, 0.3229, 0.4325], ["Si", 0.6946, 0.1536, 0.5265], ["O", 0.1305, 0.829, 0.8293], ["Si", 0.6084, 0.3977, 0.8605], ["N", 0.4034, 0.0452, 0.833], ["O", 0.9707, 0.3873, 0.4472], ["O", 0.2584, 0.8353, 0.903], ["N", 0.2057, 0.3279, 0.6614], ["O", 0.8137, 0.7951, 0.2977], ["Si", 0.9996, 0.6958, 0.8063], ["Si", 0.3466, 0.0368, 0.6331], ["Si", 0.342, 0.1514, 0.8373], ["O", 0.0884, 0.5659, 0.2908], ["O", 0.7583, 0.0245, 0.3975], ["O", 0.5097, 0.9891, 0.4237], ["Si", 0.858, 0.4031, 0.4138], ["N", 0.9454, 0.3413, 0.6387], ["Si", 0.592, 0.3079, 0.5808], ["O", 0.2826, 0.8622, 0.4754], ["O", 0.1527, 0.0136, 0.4906], ["O", 0.6497, 0.2709, 0.5332], ["O", 0.0768, 0.768, 0.5353], ["O", 0.3206, 0.7201, 0.4125], ["O", 0.2227, 0.8954, 0.6076], ["O", 0.8346, 0.1057, 0.3131], ["Si", 0.56, 0.6602, 0.46], ["Si", 0.8542, 0.3951, 0.8235], ["O", 0.6657, 0.0181, 0.8203], ["O", 0.4392, 0.3155, 0.8468], ["O", 0.6045, 0.5461, 0.7689], ["O", 0.3309, 0.4918, 0.569], ["Si", 0.8883, 0.4641, 0.6356], ["Si", 0.0892, 0.3705, 0.6741], ["O", 0.283, 0.1207, 0.66], ["Si", 0.1317, 0.8555, 0.4871], ["O", 0.3899, 0.5763, 0.7365], ["Si", 0.273, 0.3949, 0.2514], ["O", 0.075, 0.2104, 0.4681], ["O", 0.2409, 0.6784, 0.5713], ["O", 0.7222, 0.2499, 0.4003], ["O", 0.8679, 0.7204, 0.7982], ["O", 0.8764, 0.5012, 0.6899], ["O", 0.6603, 0.5629, 0.8569], ["Si", 0.3339, 0.5879, 0.3942], ["O", 0.525, 0.4063, 0.5691], ["O", 0.8956, 0.1711, 0.2285], ["O", 0.1071, 0.4913, 0.7105], ["O", 0.7314, 0.3927, 0.6134], ["O", 0.0235, 0.0323, 0.2582], ["O", 0.8509, 0.9949, 0.7622], ["O", 0.9343, 0.4688, 0.3644], ["O", 0.9509, 0.2051, 0.705], ["O", 0.0615, 0.2287, 0.7926], ["N", 0.6138, 0.0587, 0.2596], ["O", 0.8103, 0.5042, 0.4398], ["Si", 0.4064, 0.8413, 0.4507], ["Si", 0.4092, 0.4248, 0.5393], ["O", 0.5118, 0.7572, 0.5772], ["O", 0.296, 0.5534, 0.2491], ["O", 0.6215, 0.3496, 0.9125], ["Si", 0.8782, 0.7033, 0.3233], ["O", 0.8627, 0.0568, 0.6245], ["Si", 0.9808, 0.5112, 0.7315], ["Si", 0.4861, 0.5, 0.7284], ["Si", 0.8429, 0.666, 0.4325], ["O", 0.4729, 0.1562, 0.601], ["Si", 0.1363, 0.7398, 0.5832], ["O", 0.9747, 0.0107, 0.3532], ["O", 0.5453, 0.8381, 0.6969], ["Si", 0.1368, 0.1469, 0.5072], ["N", 0.5195, 0.79, 0.4809], ["N", 0.1851, 0.2808, 0.2068], ["O", 0.5282, 0.0263, 0.7505], ["O", 0.7357, 0.1357, 0.4747], ["Si", 0.5875, 0.8639, 0.5348], ["O", 0.6811, 0.7886, 0.8174], ["Si", 0.7022, 0.6554, 0.809], ["O", 0.9484, 0.5585, 0.8399], ["O", 0.2288, 0.4492, 0.4235], ["O", 0.8484, 0.5638, 0.2968], ["O", 0.8958, 0.3866, 0.77], ["Si", 0.0614, 0.1593, 0.8426], ["Si", 0.9977, 0.1301, 0.7463], ["Si", 0.7719, 0.9576, 0.8135], ["O", 0.0085, 0.2468, 0.3833], ["O", 0.6886, 0.1091, 0.6746], ["Si", 0.2855, 0.8593, 0.8469], ["O", 0.5693, 0.786, 0.2889], ["Si", 0.2532, 0.2283, 0.69], ["O", 0.5555, 0.5955, 0.6804], ["O", 0.4912, 0.6188, 0.408], ["Si", 0.3537, 0.6372, 0.5909], ["Si", 0.9268, 0.4739, 0.3081], ["Si", 0.6771, 0.0968, 0.4226], ["O", 0.7254, 0.6987, 0.4559], ["O", 0.3448, 0.6372, 0.6471], ["O", 0.0027, 0.6128, 0.611], ["O", 0.834, 0.3271, 0.282], ["O", 0.1326, 0.2994, 0.2851], ["O", 0.0278, 0.0989, 0.5508], ["O", 0.0418, 0.8367, 0.3153], ["O", 0.3966, 0.3296, 0.7227], ["O", 0.0453, 0.662, 0.7565], ["Si", 0.8744, 0.0646, 0.5676], ["Si", 0.8461, 0.1689, 0.6569], ["Si", 0.8938, 0.0975, 0.3628], ["O", 0.1249, 0.1146, 0.7257], ["O", 0.8693, 0.2956, 0.8615], ["O", 0.4877, 0.5276, 0.4954], ["Si", 0.7843, 0.1641, 0.269], ["O", 0.5642, 0.9988, 0.5411], ["O", 0.3005, 0.5728, 0.3394], ["Si", 0.457, 0.6699, 0.6887], ["O", 0.9045, 0.0277, 0.8509], ["O", 0.4152, 0.9724, 0.668], ["O", 0.8323, 0.6802, 0.3768], ["Si", 0.0457, 0.1858, 0.2426], ["H", 0.2161, 0.2658, 0.1756], ["H", 0.4902, 0.4954, 0.2779], ["H", 0.2875, 0.852, 0.2831], ["H", 0.6662, 0.8031, 0.2908], ["H", 0.198, 0.3544, 0.8832], ["H", 0.3291, 0.8261, 0.92], ["H", 0.6881, 0.3176, 0.917], ["H", 0.9606, 0.3199, 0.8741]]}, "structure_after_r2scan": {"lattice_angstrom": [[10.97, 0.0, 0.0], [-5.485, 9.5, 0.0], [0.0, 0.0, 28.713]], "sites_fractional": [["W", 0.2181, 0.6676, 0.0578], ["S", 0.8849, 0.3348, 0.0031], ["S", 0.8853, 0.3345, 0.1125], ["W", 0.385, 0.0015, 0.0578], ["S", 0.0517, 0.6678, 0.0031], ["S", 0.0521, 0.6683, 0.1126], ["W", 0.2181, 0.1676, 0.0576], ["S", 0.885, 0.8339, 0.003], ["S", 0.8852, 0.8347, 0.1124], ["W", 0.3849, 0.5016, 0.0576], ["S", 0.0514, 0.1675, 0.0029], ["S", 0.0501, 0.1666, 0.1118], ["W", 0.5522, 0.8346, 0.058], ["S", 0.2182, 0.5012, 0.003], ["S", 0.2181, 0.5009, 0.1124], ["W", 0.5527, 0.3349, 0.0575], ["S", 0.2185, 0.0013, 0.003], ["S", 0.2183, 0.0015, 0.1125], ["W", 0.7185, 0.6678, 0.0579], ["S", 0.3852, 0.3348, 0.003], ["S", 0.3862, 0.335, 0.1117], ["W", 0.8844, 0.0005, 0.0575], ["S", 0.5521, 0.6681, 0.0031], ["S", 0.5515, 0.6676, 0.1126], ["W", 0.7186, 0.1677, 0.0579], ["S", 0.3857, 0.8345, 0.0037], ["S", 0.385, 0.8346, 0.1125], ["W", 0.8855, 0.5016, 0.058], ["S", 0.5521, 0.1673, 0.0032], ["S", 0.552, 0.1682, 0.1124], ["W", 0.0519, 0.8346, 0.0577], ["S", 0.7198, 0.5023, 0.0033], ["S", 0.7185, 0.501, 0.1126], ["W", 0.0516, 0.3345, 0.0577], ["S", 0.718, 0.001, 0.003], ["S", 0.7187, 0.0011, 0.1126], ["N", 0.3686, 0.8051, 0.8176], ["Si", 0.4876, 0.9671, 0.8025], ["O", 0.0843, 0.2665, 0.8852], ["O", 0.2807, 0.2719, 0.5213], ["Si", 0.2545, 0.6311, 0.2896], ["O", 0.8208, 0.1874, 0.5562], ["Si", 0.5304, 0.9843, 0.6969], ["Si", 0.5224, 0.903, 0.2701], ["O", 0.4223, 0.4177, 0.2721], ["O", 0.1646, 0.1055, 0.8403], ["O", 0.7445, 0.9226, 0.5421], ["O", 0.9931, 0.7738, 0.4486], ["O", 0.6729, 0.3462, 0.825], ["N", 0.3466, 0.8107, 0.2793], ["Si", 0.9693, 0.9371, 0.3058], ["Si", 0.0632, 0.3237, 0.43], ["Si", 0.6824, 0.155, 0.5263], ["O", 0.1161, 0.8248, 0.8314], ["Si", 0.5848, 0.394, 0.8577], ["N", 0.3883, 0.0432, 0.8319], ["O", 0.9635, 0.3879, 0.4461], ["O", 0.2535, 0.8361, 0.9034], ["N", 0.1942, 0.3304, 0.6622], ["O", 0.81, 0.7952, 0.2967], ["Si", 0.9849, 0.6935, 0.8078], ["Si", 0.3341, 0.0381, 0.6324], ["Si", 0.3252, 0.1489, 0.8332], ["O", 0.0872, 0.5742, 0.2905], ["O", 0.7485, 0.0243, 0.3978], ["O", 0.5001, 0.9909, 0.4233], ["Si", 0.8512, 0.4042, 0.4127], ["N", 0.9337, 0.3429, 0.6393], ["Si", 0.5805, 0.3099, 0.5805], ["O", 0.2726, 0.8643, 0.4747], ["O", 0.1418, 0.0145, 0.4901], ["O", 0.6377, 0.2725, 0.5329], ["O", 0.0651, 0.7682, 0.5342], ["O", 0.3107, 0.7208, 0.4124], ["O", 0.21, 0.8976, 0.6063], ["O", 0.822, 0.1, 0.3123], ["Si", 0.5507, 0.6618, 0.4595], ["Si", 0.8386, 0.3921, 0.8239], ["O", 0.6521, 0.0189, 0.8186], ["O", 0.4217, 0.3151, 0.8375], ["O", 0.5947, 0.548, 0.7672], ["O", 0.3194, 0.4933, 0.5684], ["Si", 0.8773, 0.466, 0.6355], ["Si", 0.0765, 0.371, 0.6752], ["O", 0.2705, 0.121, 0.6599], ["Si", 0.1211, 0.8566, 0.4861], ["O", 0.3777, 0.5768, 0.7362], ["Si", 0.2752, 0.4007, 0.254], ["O", 0.0683, 0.2116, 0.4656], ["O", 0.2299, 0.6806, 0.5705], ["O", 0.7146, 0.251, 0.3994], ["O", 0.8548, 0.7208, 0.7995], ["O", 0.8656, 0.5047, 0.6897], ["O", 0.6418, 0.5603, 0.8557], ["Si", 0.3274, 0.5921, 0.3926], ["O", 0.514, 0.4087, 0.5688], ["O", 0.9025, 0.1722, 0.2284], ["O", 0.0937, 0.4918, 0.7114], ["O", 0.7198, 0.3939, 0.6133], ["O", 0.028, 0.0358, 0.2611], ["O", 0.8371, 0.9936, 0.7611], ["O", 0.9287, 0.4703, 0.3635], ["O", 0.9388, 0.2055, 0.705], ["O", 0.0469, 0.2267, 0.7928], ["N", 0.6171, 0.0631, 0.2534], ["O", 0.8036, 0.5048, 0.4392], ["Si", 0.3966, 0.8429, 0.4503], ["Si", 0.3981, 0.4266, 0.5388], ["O", 0.5002, 0.7585, 0.577], ["O", 0.2912, 0.5555, 0.2476], ["O", 0.5766, 0.3434, 0.911], ["Si", 0.8711, 0.7013, 0.323], ["O", 0.8548, 0.0597, 0.6242], ["Si", 0.9665, 0.5114, 0.7321], ["Si", 0.4733, 0.4998, 0.7278], ["Si", 0.8328, 0.6654, 0.4317], ["O", 0.4606, 0.1586, 0.6007], ["Si", 0.1246, 0.7412, 0.5823], ["O", 0.9631, 0.0079, 0.3545], ["O", 0.5322, 0.8375, 0.6962], ["Si", 0.1267, 0.1488, 0.5059], ["N", 0.5105, 0.7921, 0.4804], ["N", 0.1966, 0.2814, 0.21], ["O", 0.5134, 0.0265, 0.749], ["O", 0.7252, 0.138, 0.4746], ["Si", 0.5764, 0.8654, 0.5345], ["O", 0.6648, 0.7876, 0.8159], ["Si", 0.6881, 0.6555, 0.8084], ["O", 0.9318, 0.555, 0.8408], ["O", 0.2198, 0.4491, 0.4194], ["O", 0.8435, 0.5633, 0.2956], ["O", 0.8786, 0.3859, 0.7698], ["Si", 0.0453, 0.1555, 0.8427], ["Si", 0.9847, 0.129, 0.7462], ["Si", 0.7566, 0.9566, 0.8123], ["O", 0.9963, 0.2468, 0.3813], ["O", 0.6765, 0.1078, 0.6736], ["Si", 0.2736, 0.8574, 0.847], ["O", 0.568, 0.7886, 0.2819], ["Si", 0.2407, 0.2289, 0.69], ["O", 0.5399, 0.5932, 0.6792], ["O", 0.4834, 0.6219, 0.4074], ["Si", 0.3418, 0.6386, 0.5904], ["Si", 0.9254, 0.4765, 0.307], ["Si", 0.6678, 0.0982, 0.4223], ["O", 0.7153, 0.6971, 0.4555], ["O", 0.331, 0.6374, 0.6466], ["O", 0.992, 0.6143, 0.6105], ["O", 0.8391, 0.3293, 0.2805], ["O", 0.1314, 0.3054, 0.2863], ["O", 0.0164, 0.1032, 0.5491], ["O", 0.0353, 0.8351, 0.318], ["O", 0.384, 0.3292, 0.7227], ["O", 0.0306, 0.6612, 0.7577], ["Si", 0.8636, 0.067, 0.5672], ["Si", 0.8347, 0.1699, 0.6564], ["Si", 0.882, 0.0953, 0.3623], ["O", 0.1123, 0.1142, 0.7255], ["O", 0.8565, 0.2905, 0.8601], ["O", 0.4768, 0.5291, 0.4949], ["Si", 0.7862, 0.1656, 0.2667], ["O", 0.5521, 0.9999, 0.5406], ["O", 0.3036, 0.5865, 0.3373], ["Si", 0.4433, 0.6691, 0.6881], ["O", 0.8877, 0.024, 0.85], ["O", 0.4034, 0.9718, 0.6661], ["O", 0.8186, 0.6756, 0.3758], ["Si", 0.0521, 0.1887, 0.2441], ["H", 0.2348, 0.2616, 0.181], ["H", 0.489, 0.5088, 0.2842], ["H", 0.2909, 0.8615, 0.2782], ["H", 0.6642, 0.8048, 0.2848], ["H", 0.1811, 0.3356, 0.8911], ["H", 0.3295, 0.8342, 0.9195], ["H", 0.6094, 0.2788, 0.9178], ["H", 0.9464, 0.3187, 0.8745]]}, "definitions": "The barrier for holes is the channel's valence edge less the insulator's, and that for electrons is the insulator's conduction edge less the channel's. By our own rule, the glass's valence edge passes over one filled level for every 20 anions, which in oxides usually puts it 0.2 to 0.7 eV under the highest, and with nitrogen can put it further. Its conduction edge passes over up to as many empty levels that are spread over fewer than ten atoms.", "run_times": ["r²SCAN and HSE06 on the channel in our DFT code, 2 runs (3 to 12 atoms): 22 to 28 s each on 16 vCPUs (AMD EPYC, Intel Xeon).", "melt, quench and vibrations of the glass with PET-MAD, 6 runs (119 atoms): 1,652 to 2,579 s each on 4 vCPUs (AMD EPYC).", "r²SCAN relaxation of the glass in our DFT code, 6 runs (119 atoms): 101 to 241 s each on 16 vCPUs (AMD EPYC, Intel Xeon).", "levels of the glass in our DFT code, once with HSE06 and twice with dielectric-dependent PBE0, 6 runs (119 atoms): 208 to 285 s each on 16 vCPUs (AMD EPYC).", "melt and quench of the film with PET-MAD, 16 runs (140 atoms): 854 to 2,602 s each on 4 vCPUs (AMD EPYC, Intel Xeon).", "relaxation of the sheet on the film with PET-MAD and D3, 16 runs (176 atoms): 297 to 1,273 s each on 4 vCPUs (AMD EPYC, Intel Xeon).", "r²SCAN+rVV10 relaxation of the stack in our DFT code, 16 runs (176 atoms): 55 to 198 s each on 16 vCPUs (AMD EPYC)."]}